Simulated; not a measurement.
{"formula": "Ca3SiO5", "space_group": "R3m", "property": "a calculation that gave no result", "of": {"calculation": "a switching path"}, "method": {"name": "a switching path, for the crystal as relaxed in r²SCAN", "program": "The DFT code for the ground state"}, "notes": ["The remaining notes are on the crystal's structure and ground state.", "The gap in r²SCAN is typically 20 to 30% too narrow, by our tests."], "structure": {"cell": {"a": 7.118, "c": 25.142}, "sites": [["Ca", "9b", 0.1505, 0.8495, 0], ["Ca", "9b", 0.1663, 0.8337, 0.7769], ["Ca", "9b", 0.1828, 0.8172, 0.5547], ["Si", "3a", 0, 0, 0.2239], ["Si", "3a", 0, 0, 0.4379], ["Si", "3a", 0, 0, 0.6587], ["O", "3a", 0, 0, 0.059], ["O", "3a", 0, 0, 0.1595], ["O", "3a", 0, 0, 0.3721], ["O", "3a", 0, 0, 0.5928], ["O", "3a", 0, 0, 0.8294], ["O", "3a", 0, 0, 0.945], ["O", "9b", 0.1239, 0.8761, 0.6815], ["O", "9b", 0.125, 0.875, 0.4599], ["O", "9b", 0.208, 0.792, 0.9109]], "relaxed_in": "r²SCAN", "starting_structure": "a calculated one from the Materials Project"}, "ground_state": {"method": "r²SCAN", "program": "dft", "energy_above_hull_meV_per_atom": 52, "magnetic_order": "none"}, "notes_on_the_results": {"notes": ["The polarisation would be the change from a reference, a non-polar structure halfway to the reversed crystal, and each one that DFT was given couldn't be relaxed, or changed too far as it relaxed. The search found only far references, which take a large shear, or a shift of over 1.2 Å for some atom or 0.56 Å as a root mean square. A real crystal may well not switch by so long a route.", "The remaining notes are on the crystal's structure and ground state.", "Another structure of this formula, one from the Materials Project in space group P-1, lies 36 meV per atom below the crystal."]}, "run_times": {"this_calculation": ["r²SCAN relaxation, 2 runs (27 atoms): 8 s (30 k-points, 2 steps) and 31 s (32 k-points, 18 steps) on 16 vCPUs (AMD EPYC).", "r²SCAN single point (27 atoms, 112 k-points): 17 s on 16 vCPUs (AMD EPYC).", "Together these used 15 vCPU-minutes."]}}